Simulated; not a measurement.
{"formula": "Na2Ge(OH)6", "space_group": "R-3", "property": "effective masses", "method": {"name": "r²SCAN+rVV10 without spin–orbit coupling or phonons, as the bare bands' conductivity masses, averaged over each edge's carriers at 300 K", "program": "The DFT code and BoltzTraP2 26.3.1", "known_error": "We have no test on bands as narrow as its holes', whose masses depend strongly on the functional, and whose real carriers often hop as small polarons, while in our tests the electrons' masses of 12 semiconductors were 8% off HSE06's."}, "notes": ["A carrier's mass is the harmonic mean over directions.", "The distance to the next band is the least at one k-point, among the states within 0.1 eV of the edge.", "Coordinates of k are in the reciprocal axes of the conventional cell.", "The remaining notes are on the crystal's structure and ground state.", "The gap in r²SCAN+rVV10 is typically 20 to 30% too narrow, by our tests."], "values": {"electron_mass_mₑ": 0.42, "electron_masses_by_direction_mₑ": {"in the ab plane": 0.43, "along c": 0.4}, "electron_density_of_states_mass_mₑ": 0.42, "effective_density_of_conduction_states_at_300_K_per_cm3": 6.8e+18, "conduction_bottom_at": "Γ", "distance_to_the_next_conduction_band_eV": 3.53, "hole_mass_mₑ": 7.7, "hole_masses_by_direction_mₑ": {"in the ab plane": 7.0, "along c": 9.6}, "hole_density_of_states_mass_mₑ": 17, "effective_density_of_valence_states_at_300_K_per_cm3": 1.7e+21, "valence_top_at": "near k = (0.06, 0.06, 0.31)", "distance_to_the_next_valence_band_eV": 0.0}, "structure": {"cell": {"a": 5.701, "c": 13.258}, "sites": [["Na", "6c", 0, 0, 0.3053], ["Ge", "3a", 0, 0, 0], ["O", "18f", 0.0353, 0.4221, 0.7474], ["H", "18f", 0.022, 0.5333, 0.8001]], "relaxed_in": "r²SCAN+rVV10", "starting_structure": "a calculated one, made by putting other elements into a structure from the Materials Project or the Crystallography Open Database and relaxing it with the learned potential PET-OMat"}, "ground_state": {"method": "r²SCAN+rVV10", "program": "dft", "energy_above_hull_meV_per_atom": 0, "magnetic_order": "none"}, "notes_on_the_results": {"notes": ["The valence band comes within 0.02 eV of its top at Γ too."]}, "run_times": {"this_property": ["r²SCAN+rVV10 single point with band energies, 5 runs (15 atoms, 4×4×4 k-mesh): from 3 s (bands at 78 k-points) to 7 s (bands at 264 k-points) on 16 vCPUs, summing to 27 s.", "r²SCAN+rVV10 single point with band energies (15 atoms, 4×4×4 k-mesh, bands at 1 k-point): 9 s on 4 vCPUs (Intel Xeon).", "BoltzTraP2, band interpolation and Boltzmann transport (15 atoms, 6 bands, 602 irreducible k-points): 13 s on 4 vCPUs (Intel Xeon).", "Together these used 8.7 vCPU-minutes."]}}